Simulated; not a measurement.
{"material": "amorphous Zn₆₁Ga₂₃Ge₈Si₈ oxide", "family": "amorphous oxide semiconductors", "design": {"base": "Zn", "second": "Ge", "second_percent": 8, "third": "Ga", "third_percent": 23, "fourth": "Si", "fourth_percent": 8}, "nominal_atomic_percent": {"Ga": 10.11, "Ge": 3.52, "O": 56.04, "Si": 3.52, "Zn": 26.81}, "method": "One cell of this glass, which learned potentials quenched from the melt and DFT then relaxed. One cell's values scatter about the glass's. Springs kept the hot anions from pairing. So fast a quench leaves more disorder than a real glass has, and the composition may really crystallise or unmix. VASP then calculated the cells in r²SCAN+rVV10 at one k-point, without spin. A cell counts as relaxed if no force is over 0.15 eV/Å. A learned potential proposes how the ions follow a strain or a field, and directions in which it slides are pinned. That can leave one cell's modulus a fifth too high. The moduli are Voigt's averages, an upper bound. Neighbours are counted within 1.32 times the cation's usual distance to its three nearest anions, and their means are over the cations. The mean bond length averages each kind of bond's median. The formation energy is from the elements' crystals and molecules, whose runs had their own cutoff and k-meshes, with no correction. The electrons' responses are plain r²SCAN's. ε∞ is from our DFT code, by perturbation theory on a 3×3×3 mesh, with the cells as VASP had relaxed them. The ions' part of κ is VASP's, with Born charges from a finite field at one k-point. The spectrum is VASP's, of independent electrons on a 3×3×3 mesh, with the empty bands raised by HSE06's shift. Tauc's line is fitted where α is 30,000 to 200,000 per cm, and no gap is given where it ends well below the cells' lowest transitions. The index is at 633 nm, from our DFT code's ε∞, with that spectrum's dispersion.", "check_against_measurements": {"summary": "Against measurements on dense films and bulk glasses of oxides and oxynitrides, this method's mean error, and its root-mean-square error in a change, were: density 1% low and 5% (45 cases); Young's modulus 18% low and 21% (29 cases); index 1% high and 3% (34 cases); dielectric constant κ 3% low and 37% (76 cases); Tauc gap 13% low and 23% (31 cases, and 1 with no value). Over amorphous materials of all sorts, they were 1% high and 2% for 50 bond lengths, and 1% high and 13% for 53 coordination numbers. No formation energy or thermal conductivity was compared. Those cases had ε∞ from VASP's finite field at one k-point, so the index and κ with our DFT code's ε∞ haven't been compared with measurements.", "properties": {"density": {"bar": "met", "least_change_taken_as_resolved": "12%"}, "Young's modulus": {"bar": "missed, with an error in a change of 21% (23% among films), against a bar of 11% and 64% for predicting no change", "least_change_taken_as_resolved": "26%"}, "refractive index": {"bar": "missed, with an error in a change of 4.1% among films, against a bar of 3.5% and 19% for predicting no change", "least_change_taken_as_resolved": "7%"}, "dielectric constant κ": {"bar": "missed, with an error in a change of 37% (45% among films), against a bar of 15% and 90% for predicting no change", "least_change_taken_as_resolved": "57%"}, "mean bond length": {"bar": "missed, with an error in a change of 2.7% among films, against a bar of 2% and 22% for predicting no change", "least_change_taken_as_resolved": "4%"}, "mean coordination number": {"bar": "missed, with an error in a change of 13% (15% among films), against a bar of 10% and 69% for predicting no change", "least_change_taken_as_resolved": "17%"}}}, "atoms_in_the_cell": {"Ga": 10, "Ge": 3, "O": 55, "Si": 4, "Zn": 26}, "density_g_per_cm3": 5.078, "youngs_modulus_gpa": 93.047, "mean_coordination": 4.372, "mean_bond_length_angstrom": 1.925, "formation_energy_ev_per_atom": -1.889, "static_dielectric_constant": 12.488, "refractive_index": 1.925, "bulk_modulus_gpa": 86.285, "shear_modulus_gpa": 35.238, "electronic_dielectric_constant": 3.586, "hse06_gap_between_levels_at_gamma_ev": 3.216, "failures": [], "structure_from_the_learned_potential": {"cubic_cell_side_angstrom": 10.593, "positions_angstrom": {"Ga": [[0.828, 4.733, 7.904], [0.85, 10.322, 8.834], [0.396, 0.047, 3.28], [0.031, 3.03, 4.25], [9.414, 0.775, 6.426], [4.059, 4.19, 8.197], [4.942, 5.274, 2.968], [6.99, 9.369, 6.513], [3.971, 2.298, 2.97], [2.21, 1.214, 5.514]], "Ge": [[2.925, 3.715, 0.549], [8.143, 9.471, 2.463], [4.566, 8.567, 9.681]], "O": [[5.556, 10.186, 5.723], [0.837, 7.156, 4.785], [7.238, 9.894, 8.417], [4.164, 6.976, 2.885], [2.844, 2.207, 1.503], [5.619, 7.55, 0.033], [7.261, 4.595, 6.811], [3.949, 5.018, 1.108], [7.665, 9.259, 0.787], [0.636, 6.148, 9.001], [4.943, 5.711, 8.468], [7.762, 0.598, 2.614], [8.664, 9.824, 5.926], [8.092, 3.417, 2.21], [1.609, 9.058, 7.633], [4.024, 3.097, 9.785], [6.666, 5.708, 2.265], [9.382, 2.371, 5.444], [8.89, 6.467, 5.195], [3.86, 3.979, 3.661], [3.691, 1.124, 4.313], [1.523, 10.209, 1.888], [4.705, 10.271, 10.146], [2.364, 3.877, 7.664], [3.339, 6.099, 5.894], [9.804, 3.969, 8.556], [9.093, 5.554, 0.99], [5.559, 1.435, 8.099], [7.04, 8.418, 3.316], [5.523, 2.144, 1.963], [6.461, 2.638, 5.083], [1.239, 4.047, 0.435], [6.599, 7.57, 6.258], [4.578, 8.439, 7.969], [2.138, 0.536, 9.882], [8.13, 6.881, 8.913], [1.673, 2.885, 5.047], [10.526, 4.832, 3.681], [0.111, 0.98, 7.742], [10.485, 9.009, 9.858], [3.01, 9.005, 5.016], [7.036, 1.374, 10.243], [8.175, 1.677, 7.809], [5.949, 5.302, 4.686], [10.013, 1.266, 0.096], [0.047, 4.955, 6.235], [2.955, 8.17, 10.381], [6.964, 4.44, 10.579], [10.562, 1.807, 2.843], [0.739, 0.093, 5.088], [4.74, 3.631, 6.527], [3.215, 0.873, 6.982], [9.846, 9.25, 2.765], [1.179, 6.977, 1.648], [4.772, 9.801, 2.163]], "Si": [[6.982, 0.927, 8.664], [7.715, 4.788, 1.409], [10.396, 5.925, 4.953], [6.132, 4.088, 5.754]], "Zn": [[5.839, 2.885, 0.141], [8.024, 6.462, 7.022], [6.418, 6.063, 9.613], [0.448, 8.647, 1.149], [3.0, 6.763, 1.23], [2.962, 4.278, 5.505], [8.948, 1.815, 1.504], [8.87, 3.584, 6.851], [0.319, 5.296, 1.723], [2.877, 7.17, 4.396], [9.48, 5.657, 9.675], [6.122, 0.198, 1.025], [3.203, 10.129, 0.962], [6.962, 2.239, 3.338], [1.145, 1.444, 0.841], [8.461, 8.751, 9.652], [7.186, 6.833, 4.382], [4.497, 9.875, 4.063], [3.742, 1.111, 8.915], [9.75, 2.152, 9.095], [1.489, 7.758, 9.074], [5.128, 1.456, 6.153], [5.658, 8.005, 1.94], [1.076, 8.809, 5.763], [3.587, 9.545, 6.791], [4.837, 6.806, 6.82]]}}, "structure_relaxed_by_dft": {"cubic_cell_side_angstrom": 10.566, "positions_angstrom": {"Ga": [[0.82, 4.721, 7.858], [0.836, 10.308, 8.839], [0.386, 0.039, 3.277], [0.009, 3.03, 4.193], [9.469, 0.742, 6.347], [4.031, 4.166, 8.182], [4.919, 5.257, 2.95], [6.978, 9.338, 6.506], [3.985, 2.291, 2.995], [2.178, 1.221, 5.543]], "Ge": [[2.92, 3.671, 0.558], [8.122, 9.434, 2.489], [4.566, 8.567, 9.659]], "O": [[5.552, 10.165, 5.707], [0.808, 7.181, 4.694], [7.229, 9.871, 8.407], [4.15, 6.968, 2.877], [2.875, 2.153, 1.508], [5.618, 7.536, 0.033], [7.21, 4.585, 6.811], [3.927, 5.0, 1.098], [7.652, 9.234, 0.806], [0.685, 6.1, 9.021], [4.898, 5.704, 8.464], [7.778, 0.601, 2.623], [8.666, 9.758, 5.899], [8.129, 3.403, 2.173], [1.582, 9.029, 7.616], [4.024, 3.063, 9.773], [6.656, 5.68, 2.259], [9.324, 2.359, 5.381], [8.86, 6.418, 5.181], [3.798, 3.987, 3.648], [3.681, 1.125, 4.347], [1.521, 10.159, 1.908], [4.723, 10.274, 10.122], [2.335, 3.797, 7.675], [3.275, 6.105, 5.902], [9.749, 3.985, 8.492], [9.075, 5.586, 0.988], [5.58, 1.478, 8.092], [6.992, 8.401, 3.334], [5.551, 2.166, 1.988], [6.432, 2.641, 5.069], [1.209, 3.935, 0.458], [6.577, 7.539, 6.256], [4.578, 8.436, 7.942], [2.134, 0.539, 9.887], [8.119, 6.876, 8.881], [1.639, 2.876, 5.02], [10.487, 4.828, 3.628], [0.174, 1.004, 7.685], [10.45, 8.972, 9.843], [2.966, 9.003, 4.998], [7.072, 1.382, 10.239], [8.202, 1.648, 7.779], [5.899, 5.303, 4.678], [10.004, 1.209, 0.032], [0.14, 4.966, 6.165], [2.954, 8.174, 10.357], [6.97, 4.428, 10.536], [10.538, 1.795, 2.782], [0.676, 0.111, 5.108], [4.693, 3.623, 6.501], [3.21, 0.872, 6.998], [9.822, 9.187, 2.788], [1.18, 6.941, 1.632], [4.755, 9.799, 2.164]], "Si": [[6.997, 0.937, 8.65], [7.717, 4.782, 1.396], [10.377, 5.922, 4.901], [6.086, 4.086, 5.741]], "Zn": [[5.836, 2.883, 0.145], [8.018, 6.434, 7.002], [6.407, 6.05, 9.573], [0.441, 8.615, 1.167], [3.003, 6.765, 1.213], [2.893, 4.284, 5.498], [8.876, 1.771, 1.389], [8.756, 3.484, 6.847], [0.329, 5.26, 1.69], [2.846, 7.165, 4.367], [9.468, 5.666, 9.648], [6.114, 0.214, 1.045], [3.189, 10.165, 0.96], [7.034, 2.249, 3.36], [1.114, 1.477, 0.888], [8.441, 8.735, 9.641], [7.156, 6.814, 4.384], [4.487, 9.849, 4.061], [3.738, 1.118, 8.907], [9.803, 2.172, 9.037], [1.483, 7.739, 9.073], [5.095, 1.453, 6.144], [5.638, 7.995, 1.934], [1.034, 8.776, 5.756], [3.546, 9.513, 6.779], [4.801, 6.793, 6.804]]}}, "run_times": ["r²SCAN response to a field in our DFT code, 4 runs (98 to 100 atoms): 25 to 31 s each on one H100."]}